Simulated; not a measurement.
{"formula": "Rb3PrAc2Se6", "space_group": "C2/m", "property": "band gap", "method": {"name": "HSE06, without phonons or spin–orbit coupling", "program": "our DFT code", "known_error": "In our tests on six semiconductors with 4f electrons in the core, HSE06's gap was narrower than the measured one, mostly an edge of absorption, by 0.35 eV on average and by up to 0.6."}, "notes": ["HSE06's band edges were sought on its k-mesh, at points where the ground state's bands lie at or near their edges, and where its own levels pointed to a narrower gap. So a place that symmetry doesn't fix is usually taken from those bands, and is only rough.", "Real 4f levels can lie within the gap, and absorb light below it.", "The gap with spin–orbit coupling isn't calculated, since our PAW files with 4f electrons in the core are only scalar-relativistic.", "Spin–orbit coupling, which is left out, may narrow this gap.", "Coordinates of k are in the reciprocal axes of the conventional cell.", "The remaining notes are on the crystal's structure and ground state.", "Pr is calculated as trivalent, with its 4f electrons held in the core, so their moment and levels are left out. Its PAW file is pslibrary's, regenerated with an added f projector that was set by agreement with VASP."], "values": {"band_gap_eV": 3.05, "gap_type": "indirect", "valence_top_at": "Γ", "conduction_bottom_at": "zone-boundary point k = (1, 0, 0)", "least_direct_gap_eV": 3.17, "least_direct_gap_at": "near k = (0.67, 0, 0)", "band_gap_with_spin_orbit_eV": null}, "structure": {"cell": {"a": 20.489, "b": 4.509, "c": 9.479, "beta": 107.18}, "sites": [["Rb", "2a", 0, 0, 0], ["Rb", "4i", 0.3329, 0, 0.6658], ["Pr", "2c", 0, 0, 0.5], ["Ac", "4i", 0.3352, 0, 0.1698], ["Se", "4i", 0.1539, 0, 0.5989], ["Se", "4i", 0.1752, 0, 0.0629], ["Se", "4i", 0.4937, 0, 0.2817]], "relaxed_in": "r²SCAN+rVV10", "starting_structure": "a calculated one from the Alexandria database"}, "ground_state": {"method": "r²SCAN+rVV10", "program": "our DFT code", "energy_above_hull_meV_per_atom": 4, "band_gap_eV": 2.57, "magnetic_order_without_4f_moments": "none"}, "run_times": {"this_property": ["Our DFT code, HSE06 single point with band energies (12 atoms, 30 k-points, bands at 6 k-points): 6.5 min on 32 vCPUs (Intel Xeon)."]}}